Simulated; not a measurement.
{"formula": "CsSbS2", "space_group": "Pbcm", "property": "relaxed structure and ground state", "method": {"name": "RPBE", "program": "dft", "in_general": "The crystal is relaxed with density functional theory in a plane-wave PAW code, using RPBE, a GGA functional, with spin. DFT starts from a learned potential's guess (PET-MAD or PET-OMat) where that lies near the starting structure, and from the starting structure too where the guess goes far. A few collinear magnetic orders are tried wherever a moment survives, and the relaxation keeps the starting symmetry unless such an order lowers it. All this is at 0 K, for perfectly ordered crystals, without zero-point energy, spin–orbit coupling, a Hubbard U or long-range dispersion forces."}, "values": {"volume_Å3_per_atom": 46.65, "density_g_per_cm3": 2.84, "formation_energy_eV_per_atom": -0.732, "band_gap_eV": 2.05, "least_direct_gap_eV": 2.05, "magnetic_order": "none"}, "structure": {"cell": {"a": 9.909, "b": 10.334, "c": 7.289}, "sites": [["Cs", "4d", 0.1413, 0.0758, 0.25], ["Sb", "4d", 0.3283, 0.6429, 0.25], ["S", "4c", 0.8122, 0.25, 0], ["S", "4d", 0.2218, 0.4387, 0.25]], "relaxed_in": "RPBE", "starting_structure": "a measured one from the Crystallography Open Database", "before_relaxation": {"space_group": "P2_1/c", "cell": {"a": 7.715, "b": 9.784, "c": 7.059, "beta": 101.44}, "sites": [["Cs", "4e", 0.1556, 0.0738, 0.2877], ["Sb", "4e", 0.3987, 0.6651, 0.3505], ["S", "4e", 0.1885, 0.7451, 0.5447], ["S", "4e", 0.3118, 0.0662, 0.8022]]}}, "measured": ["The calculation began from the structure of COD 1530125 (Doklady Akademii Nauk SSSR 251, 603, 1980)."], "notes_on_the_results": {"notes": ["Relaxed CsSbS₂: space group Pbcm, 16 atoms in the primitive cell, 46.65 Å³ per atom, 2.84 g/cm³", "The crystal began in space group P2_1/c with 16 atoms in the primitive cell, and ended within 0.03 Å of this higher symmetry.", "Neighbours: Cs has 8 S at 3.73 to 4.15 Å. Sb has 3 S (1 at 2.36 and 2 at 2.55 Å) [SbS₃ trigonal pyramid]. S1 has 2 Sb at 2.55 Å (114° apart) and 4 Cs (2 at 3.86 and 2 at 4.15 Å). S2 has 1 Sb at 2.36 Å and 4 Cs (2 at 3.73, 1 at 3.83 and 1 at 3.87 Å).", "The strongest bonds, judged by their lengths, form layers, and the shortest contact between those is Cs–Sb at 5.30 Å.", "DFT ends in this structure from a learned potential's guess, which lay near the starting structure.", "Formation energy: −0.732 eV per atom, from bcc Cs (space group Im-3m), rhombohedral Sb (space group R-3m) and orthorhombic S₈ (space group Fddd).", "Magnetism: no moments survive from a start with parallel spins.", "Band gap (RPBE): 2.05 eV, direct, at a point near k = (0.22, 0, 0). The valence bands are as high at a point near k = (0.5, 0.06, 0.38), to within 0.01 eV. Here k is in the reciprocal axes of the conventional cell."]}, "run_times": {"this_calculation": ["RPBE single point (16 atoms, 20 k-points, spin-polarised): 29 s on 4 vCPUs (Intel Xeon).", "RPBE relaxation, 2 runs (16 atoms): 19 s (16 k-points, 2 steps) and 70 s (20 k-points, 14 steps) on 4 vCPUs (Intel Xeon).", "RPBE relaxation (16 atoms, 54 k-points, 2 steps): 16 s on 16 vCPUs (Intel Xeon).", "RPBE single point with band energies, 2 runs (16 atoms, 16 k-points): 10 s (bands at 60 k-points) and 14 s (bands at 31 k-points) on 16 vCPUs.", "Together these used 19 vCPU-minutes."]}}